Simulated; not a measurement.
{"formula": "NdScO3", "space_group": "Pnma", "property": "relaxed structure and ground state", "method": {"name": "B3LYP", "program": "our DFT code", "in_general": "The crystal is relaxed with density functional theory in our DFT code, a plane-wave PAW code, using B3LYP, a hybrid functional that was fitted to molecules, with a fifth of exact exchange, with spin. DFT starts from a learned potential's guess (PET-MAD or PET-OMat) where that lies near the starting structure, and from the starting structure too where the guess goes far. A few collinear magnetic orders are tried wherever a moment survives, and the relaxation keeps the starting symmetry unless such an order lowers it. All this is at 0 K, for perfectly ordered crystals, without zero-point energy, spin–orbit coupling, a Hubbard U or long-range dispersion forces. Here r²SCAN relaxes each crystal first and searches its magnetic orders. B3LYP then relaxes it again on a coarser k-mesh, and its energy is corrected to the usual mesh by the change that r²SCAN shows between the two. In HSE06, where we tested it, that leaves an error of about 2 meV per atom in an insulator, and up to 20 in a metal. Where both functionals give a crystal no moments and a gap of over 0.15 eV, and r²SCAN shows that the coarser mesh displaces its structure, that is corrected in the same way.", "caveats": ["Holding 4f in the core can leave false steps in formation energy against La and Lu, which keep it in the valence. We haven't measured them in B3LYP. A frozen 4f shell overstates the lanthanides' contraction. In our r²SCAN tests against measured cells, insulators' volumes were typically 2% too large with Pr or Nd and 1 to 2% too small with Dy to Tm, against 0.5% too large with Y, La or Lu.", "Our PAW files hold the 4f electrons of Nd in the core, as those of a trivalent ion, so its 4f moments and levels are left out unless a method treats that shell by name."]}, "notes": ["Nd is calculated as trivalent, with its 4f electrons held in the core, so their moment and levels are left out. Its PAW file is pslibrary's, regenerated by Quantum ESPRESSO 7.5's atomic code with an added f projector that was set by agreement with VASP.", "Holding 4f in the core can leave false steps in formation energy against La and Lu, which keep it in the valence. We haven't measured them in B3LYP. A frozen 4f shell overstates the lanthanides' contraction. In our r²SCAN tests against measured cells, insulators' volumes were typically 2% too large with Pr or Nd and 1 to 2% too small with Dy to Tm, against 0.5% too large with Y, La or Lu."], "values": {"volume_Å3_per_atom": 13.27, "density_g_per_cm3": 5.94, "formation_energy_eV_per_atom": -3.81, "band_gap_eV": 6.37, "least_direct_gap_eV": 6.37, "magnetic_order_without_4f_moments": "none"}, "structure": {"cell": {"a": 5.841, "b": 8.09, "c": 5.614}, "sites": [["Nd", "4c", 0.0561, 0.25, 0.4842], ["Sc", "4a", 0, 0, 0], ["O", "4c", 0.4583, 0.25, 0.6095], ["O", "8d", 0.2003, 0.5579, 0.6996]], "relaxed_in": "B3LYP", "starting_structure": "a measured one from the Crystallography Open Database", "before_relaxation": {"space_group": "Pnma", "cell": {"a": 5.777, "b": 8.007, "c": 5.581}, "sites": [["Nd", "4c", 0.0526, 0.25, 0.4872], ["Sc", "4a", 0, 0, 0], ["O", "4c", 0.4573, 0.25, 0.6056], ["O", "8d", 0.1961, 0.5573, 0.6983]]}}, "measured": ["Measured at an unlisted temperature: a = 5.777 Å, b = 8.007 Å and c = 5.581 Å (Liferovich and Mitchell, Journal of Solid State Chemistry 177, 2188, 2004; COD 1532827). The relaxed volume is 2.8% larger. In the measured cell, the relaxed fractional coordinates put every atom within 0.03 Å of its measured place."], "notes_on_the_results": {"notes": ["Relaxed NdScO₃: space group Pnma, 20 atoms in the primitive cell, 13.27 Å³ per atom, 5.94 g/cm³", "Neighbours: Nd has 8 O at 2.35 to 2.89 Å [1 more O at 3.38 Å]. Sc has 6 O (2 at 2.11 and 4 at 2.13 Å) [ScO₆ octahedron]. O1 has 2 Sc at 2.13 Å (144° apart) and 2 Nd at 2.35 and 2.45 Å. O2 has 2 Sc at 2.11 and 2.13 Å (146° apart) and 3 Nd (1 at 2.39, 1 at 2.64 and 1 at 2.89 Å). The shortest Nd–Sc distance is 3.29 Å and Nd–Nd 3.93 Å.", "Formation energy: −3.810 eV per atom, from double hcp Nd (space group P6_3/mmc), hcp Sc (space group P6_3/mmc, ferromagnetic in the lowest state that our search found in B3LYP, unlike the real metal) and O₂ molecules.", "Magnetism: no moments. Nd's 4f moment is left out, since its 4f electrons are held in the core.", "r²SCAN had relaxed the crystal to 12.98 Å³ per atom.", "Band gap (B3LYP): 6.37 eV, direct, at Γ. On this structure r²SCAN's gap is 4.87 eV, and direct."]}, "run_times": {"this_calculation": ["The learned potential PET-OMat, first guess at the structure, which DFT may not use (20 atoms): 8 s on 4 vCPUs (AMD EPYC).", "Our DFT code, r²SCAN single point, 4 runs (20 atoms): from 7 s (18 k-points) to 39 s (150 k-points) on 4 vCPUs, summing to 99 s.", "Our DFT code, r²SCAN relaxation (20 atoms, 36 k-points, 7 steps): 43 s on 4 vCPUs (AMD EPYC).", "Our DFT code, B3LYP relaxation (20 atoms, 18 k-points, 6 steps): 3.1 min on 16 vCPUs (AMD EPYC).", "Our DFT code, r²SCAN single point with band energies (20 atoms, 36 k-points, bands at 72 k-points): 11 s on 16 vCPUs (Intel Xeon).", "Our DFT code, r²SCAN single point with band energies (20 atoms, 36 k-points, bands at 4 k-points): 12 s on 4 vCPUs (Intel Xeon).", "Our DFT code, B3LYP single point with band energies (20 atoms, 24 k-points, bands at 2 k-points): 45 s on 16 vCPUs (AMD EPYC).", "Together these used 75 vCPU-minutes."]}}